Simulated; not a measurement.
{"material": "amorphous La₆₉Sr₃₁ oxide", "family": "amorphous high-κ oxides", "design": {"base": "La", "second": "Sr", "second_percent": 31, "third": null, "third_percent": 0, "fourth": null, "fourth_percent": 0, "nitrogen": 0}, "nominal_atomic_percent": {"La": 29.42, "O": 57.36, "Sr": 13.22}, "method": "One cell of this glass, which learned potentials quenched from the melt and DFT then relaxed. One cell's values scatter about the glass's. Springs kept the hot anions from pairing. So fast a quench leaves more disorder than a real glass has, and the composition may really crystallise or unmix. VASP then calculated the cells in r²SCAN+rVV10 at one k-point, without spin. A cell counts as relaxed if no force is over 0.15 eV/Å. A learned potential proposes how the ions follow a strain or a field, and directions in which it slides are pinned. That can leave one cell's modulus a fifth too high. The moduli are Voigt's averages, an upper bound. Neighbours are counted within 1.32 times the cation's usual distance to its three nearest anions, and their means are over the cations. The mean bond length averages each kind of bond's median. The formation energy is from the elements' crystals and molecules, whose runs had their own cutoff and k-meshes, with no correction. The electrons' responses are plain r²SCAN's. The spectrum is of independent electrons on a finer mesh, with the empty bands raised by HSE06's shift. Tauc's line is fitted where α is 30,000 to 200,000 per cm, and no gap is given where it ends well below the cells' lowest transitions. The index is at 633 nm, from ε∞ in a finite field, with that spectrum's dispersion.", "check_against_measurements": {"summary": "Against measurements on dense films and bulk glasses of oxides and oxynitrides, this method's mean error, and its root-mean-square error in a change, were: density 1% low and 5% (45 cases); Young's modulus 18% low and 21% (29 cases); index 1% high and 3% (34 cases); dielectric constant κ 3% low and 37% (76 cases); Tauc gap 13% low and 23% (31 cases, and 1 with no value). Over amorphous materials of all sorts, they were 1% high and 2% for 50 bond lengths, and 1% high and 13% for 53 coordination numbers. No formation energy or thermal conductivity was compared.", "properties": {"density": {"bar": "met", "least_change_taken_as_resolved": "12%"}, "Young's modulus": {"bar": "missed, with an error in a change of 21% (23% among films), against a bar of 11% and 64% for predicting no change", "least_change_taken_as_resolved": "26%"}, "refractive index": {"bar": "missed, with an error in a change of 4.1% among films, against a bar of 3.5% and 19% for predicting no change", "least_change_taken_as_resolved": "7%"}, "dielectric constant κ": {"bar": "missed, with an error in a change of 37% (45% among films), against a bar of 15% and 90% for predicting no change", "least_change_taken_as_resolved": "57%"}, "Tauc gap": {"bar": "missed, with an error in a change of 23%, against a bar of 9% and 39% for predicting no change", "least_change_taken_as_resolved": "26%"}, "mean bond length": {"bar": "missed, with an error in a change of 2.7% among films, against a bar of 2% and 22% for predicting no change", "least_change_taken_as_resolved": "4%"}, "mean coordination number": {"bar": "missed, with an error in a change of 13% (15% among films), against a bar of 10% and 69% for predicting no change", "least_change_taken_as_resolved": "17%"}}}, "known_limit": "In the comparison with measurements, five of nine films with much La or Zr had a calculated κ of 1.6 to 1.8 times the measured one, though two of LaLuO₃ had a third too little. So a rise in κ that comes from adding either may not be real.", "atoms_in_the_cell": {"La": 30, "O": 59, "Sr": 14}, "density_g_per_cm3": 5.596, "youngs_modulus_gpa": 55.902, "mean_coordination": 5.818, "mean_bond_length_angstrom": 2.446, "formation_energy_ev_per_atom": -3.427, "static_dielectric_constant": 23.611, "refractive_index": 2.003, "tauc_gap_ev": 4.377, "bulk_modulus_gpa": 54.74, "shear_modulus_gpa": 21.019, "electronic_dielectric_constant": 3.876, "hse06_gap_between_levels_at_gamma_ev": 3.861, "failures": [], "structure_from_the_learned_potential": {"cubic_cell_side_angstrom": 12.337, "positions_angstrom": {"La": [[4.322, 11.89, 4.35], [10.407, 3.173, 2.863], [10.623, 2.972, 6.306], [4.199, 3.454, 6.975], [7.573, 5.572, 3.226], [7.341, 2.473, 4.943], [4.735, 2.17, 11.061], [3.843, 8.668, 2.054], [6.143, 6.977, 7.704], [1.601, 2.303, 9.372], [1.991, 12.209, 6.847], [2.942, 6.23, 9.508], [1.105, 7.995, 12.217], [11.372, 12.191, 4.546], [0.174, 8.672, 8.613], [9.598, 6.469, 6.273], [10.555, 10.464, 12.106], [7.747, 3.635, 8.568], [7.519, 8.908, 1.144], [1.228, 9.192, 4.616], [1.68, 2.471, 4.186], [5.033, 11.552, 0.725], [3.925, 5.68, 4.088], [10.98, 0.524, 8.823], [0.855, 5.549, 6.516], [8.987, 7.354, 9.86], [10.226, 8.949, 3.53], [10.045, 6.141, 0.612], [7.876, 0.37, 11.083], [0.148, 5.93, 3.042]], "O": [[8.015, 3.269, 2.615], [4.317, 8.026, 9.0], [8.161, 7.931, 3.168], [5.414, 8.673, 0.127], [0.96, 0.037, 8.997], [11.925, 4.349, 1.068], [9.46, 5.184, 10.852], [9.262, 1.431, 0.324], [7.333, 8.714, 9.047], [3.513, 9.586, 4.244], [0.183, 9.606, 10.769], [11.678, 2.358, 10.016], [10.336, 8.111, 8.095], [10.012, 5.549, 2.915], [11.787, 7.556, 1.449], [10.07, 10.436, 5.336], [2.554, 4.401, 5.564], [8.184, 5.895, 8.151], [12.044, 1.057, 6.559], [9.431, 10.409, 1.936], [6.269, 0.777, 3.852], [7.672, 5.868, 0.928], [3.36, 1.574, 5.63], [1.703, 4.442, 8.5], [12.188, 10.231, 3.212], [11.121, 4.989, 7.431], [5.697, 4.126, 4.324], [11.886, 7.274, 4.965], [5.258, 12.051, 10.519], [4.263, 11.227, 6.784], [5.014, 5.021, 8.61], [9.341, 2.011, 8.015], [9.65, 11.408, 10.045], [12.191, 1.482, 2.763], [2.137, 7.226, 3.142], [2.785, 3.866, 2.772], [8.811, 4.363, 5.538], [6.968, 2.455, 10.334], [1.244, 9.967, 6.874], [3.799, 1.896, 8.729], [6.16, 1.238, 0.551], [1.805, 7.279, 7.651], [12.229, 11.966, 0.061], [12.107, 3.96, 4.573], [5.721, 10.268, 2.56], [1.534, 11.947, 4.589], [4.824, 7.126, 5.784], [7.828, 7.992, 6.151], [9.357, 8.288, 11.975], [2.599, 10.045, 0.578], [2.881, 6.454, 11.991], [2.287, 2.146, 11.511], [4.849, 3.857, 0.245], [3.636, 0.413, 2.255], [7.35, 11.02, 0.113], [0.53, 6.857, 10.24], [5.373, 6.895, 2.638], [6.349, 2.456, 7.107], [9.661, 1.573, 4.462]], "Sr": [[1.327, 11.833, 2.052], [2.239, 4.198, 0.53], [5.544, 9.578, 10.298], [5.325, 6.196, 0.21], [11.575, 4.804, 9.776], [8.812, 9.812, 7.316], [6.226, 8.652, 4.455], [3.513, 8.91, 6.896], [11.672, 1.909, 0.089], [8.08, 0.189, 2.222], [4.996, 2.535, 2.378], [1.723, 11.442, 11.055], [5.472, 0.374, 8.108], [7.702, 3.455, 0.188]]}}, "structure_relaxed_by_dft": {"cubic_cell_side_angstrom": 12.344, "positions_angstrom": {"La": [[4.328, 11.912, 4.345], [10.432, 3.191, 2.923], [10.623, 2.951, 6.362], [4.17, 3.465, 7.023], [7.56, 5.58, 3.206], [7.342, 2.475, 4.932], [4.75, 2.184, 11.04], [3.839, 8.679, 2.057], [6.159, 6.983, 7.72], [1.583, 2.281, 9.404], [1.995, 12.218, 6.863], [2.953, 6.257, 9.52], [1.081, 7.999, 12.233], [11.368, 12.191, 4.572], [0.18, 8.696, 8.63], [9.615, 6.471, 6.271], [10.504, 10.512, 12.108], [7.76, 3.639, 8.523], [7.505, 8.923, 1.144], [1.223, 9.19, 4.633], [1.694, 2.464, 4.188], [5.05, 11.57, 0.712], [3.935, 5.673, 4.085], [10.985, 0.499, 8.85], [0.855, 5.544, 6.556], [9.028, 7.36, 9.867], [10.226, 8.945, 3.511], [10.051, 6.151, 0.646], [7.849, 0.349, 11.006], [0.157, 5.936, 3.078]], "O": [[8.054, 3.242, 2.58], [4.336, 8.04, 8.991], [8.148, 7.944, 3.17], [5.41, 8.682, 0.105], [0.967, 0.019, 9.013], [11.903, 4.38, 1.063], [9.461, 5.193, 10.897], [9.262, 1.35, 0.217], [7.336, 8.675, 9.074], [3.507, 9.608, 4.252], [0.163, 9.617, 10.793], [11.677, 2.354, 10.034], [10.363, 8.111, 8.082], [10.015, 5.588, 2.988], [11.787, 7.551, 1.506], [10.079, 10.42, 5.34], [2.546, 4.413, 5.56], [8.195, 5.899, 8.182], [12.062, 1.046, 6.597], [9.431, 10.43, 1.931], [6.282, 0.77, 3.839], [7.666, 5.866, 0.923], [3.374, 1.582, 5.641], [1.789, 4.421, 8.505], [12.196, 10.239, 3.217], [11.123, 4.976, 7.477], [5.734, 4.147, 4.263], [11.919, 7.261, 4.995], [5.274, 12.079, 10.51], [4.322, 11.213, 6.763], [5.045, 5.034, 8.642], [9.303, 1.927, 8.023], [9.598, 11.348, 9.947], [12.176, 1.487, 2.759], [2.156, 7.221, 3.158], [2.785, 3.868, 2.77], [8.787, 4.335, 5.628], [6.973, 2.478, 10.309], [1.265, 9.99, 6.881], [3.763, 1.846, 8.712], [6.168, 1.252, 0.535], [1.822, 7.291, 7.657], [12.212, 11.997, 0.04], [12.108, 3.936, 4.622], [5.734, 10.276, 2.546], [1.52, 12.004, 4.596], [4.852, 7.117, 5.781], [7.841, 8.005, 6.167], [9.389, 8.3, 12.002], [2.567, 10.039, 0.588], [2.877, 6.476, 11.996], [2.305, 2.16, 11.523], [4.836, 3.875, 0.222], [3.628, 0.417, 2.247], [7.365, 11.028, 0.083], [0.509, 6.864, 10.241], [5.365, 6.911, 2.622], [6.323, 2.471, 7.085], [9.678, 1.587, 4.511]], "Sr": [[1.312, 11.84, 2.049], [2.253, 4.215, 0.528], [5.548, 9.596, 10.291], [5.335, 6.211, 0.175], [11.562, 4.792, 9.827], [8.835, 9.829, 7.351], [6.233, 8.666, 4.468], [3.526, 8.91, 6.877], [11.65, 1.925, 0.108], [8.084, 0.228, 2.166], [5.004, 2.544, 2.347], [1.704, 11.441, 11.08], [5.499, 0.39, 8.09], [7.753, 3.453, 0.135]]}}, "run_times": ["melt and quench on the learned potential PET-MAD-S 1.6 (with VASP's single points, to correct its pressure), 6 runs (101 to 103 atoms): 8,619 to 22,891 s each on 4 vCPUs (AMD EPYC).", "r²SCAN+rVV10 relaxation in VASP, 5 runs (101 to 103 atoms): 791 to 1,889 s each on 16 vCPUs (AMD EPYC, Intel Xeon).", "r²SCAN response to a field in VASP, 3 runs (101 to 103 atoms): 4,173 to 5,760 s each on 16 vCPUs (AMD EPYC).", "r²SCAN+rVV10 force constants in VASP, 3 runs (101 to 103 atoms): 1,142 to 1,441 s each on 16 vCPUs (Intel Xeon).", "r²SCAN+rVV10 elastic constants in VASP, 5 runs (101 to 103 atoms): 2,040 to 2,819 s each on 16 vCPUs (AMD EPYC, Intel Xeon).", "HSE06 levels in VASP, 3 runs (101 to 103 atoms): 634 to 954 s each on 16 vCPUs (AMD EPYC).", "r²SCAN optical spectrum in VASP, 3 runs (101 to 103 atoms): 1,880 to 2,337 s each on 16 vCPUs (AMD EPYC).", "r²SCAN response to a field in VASP (again, by damped steps, as the Born charges had missed their sum rule), 2 runs (101 to 103 atoms): 6,143 to 6,971 s each on 16 vCPUs (AMD EPYC)."]}